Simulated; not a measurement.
{"formula": "BaAg2OsBr8", "space_group": "P-1", "property": "magnetic ordering temperature, exchange couplings and magnons", "method": {"name": "r²SCAN+rVV10 fit to collinear orders' energies, with a classical Monte Carlo", "program": "The DFT code and UppASD 6.0.2", "known_error": "On insulators in our tests, it came within a quarter of the measured ordering temperature for 8 of 17, and was mostly too high."}, "notes": ["These values belong to the calculated collinear order, which may well not be the real one, and another order would have others.", "The couplings are from the energies of collinear orders, with the relaxed crystal held. 14 runs were made, in cells of up to 24 atoms. The k-meshes have 30 to 45 points.", "The magnons are from linear spin-wave theory without anisotropy.", "The Curie–Weiss temperature is much rougher than an ordering temperature, and can have the wrong sign where couplings compete.", "A coupling's neighbours are the number of such pairs that an atom of its first site has, on average.", "With the same couplings, quantum spins S would have mean-field and Curie–Weiss temperatures (S + 1)/S times as large as these classical ones.", "The values leave out spin–orbit coupling.", "The remaining notes are on the crystal's structure and ground state.", "Without a U, the gap in r²SCAN+rVV10 of a compound with moments on an open d shell can be several times too narrow.", "The magnetic orders were compared without spin–orbit coupling, which is strong on Os, and can change which is lowest.", "r²SCAN+rVV10 can choose the wrong magnetic order, or give one to a crystal that really has none."], "structure": {"cell": {"a": 6.193, "b": 6.652, "c": 8.912, "alpha": 90.05, "beta": 90.6, "gamma": 110.29}, "sites": [["Ag", "2i", 0.0123, 0.5108, 0.2307], ["Ba", "1a", 0, 0, 0], ["Os", "1b", 0, 0, 0.5], ["Br", "2i", 0.2277, 0.7642, 0.4978], ["Br", "2i", 0.2576, 0.2341, 0.3061], ["Br", "2i", 0.2612, 0.2319, 0.6979], ["Br", "2i", 0.3052, 0.6939, 0.994]], "relaxed_in": "r²SCAN+rVV10", "starting_structure": "a calculated one from the Alexandria database"}, "values": {"neel_temperature_K": 54, "mean_field_temperature_K": 135, "curie_weiss_temperature_K": -136, "model_keeps_the_order": true, "magnon_bandwidth_meV": 36, "fastest_magnon_speed_km_per_s": 33, "slowest_magnon_speed_km_per_s": 6.7, "mean_spins_with_what_they_induce_μB": {"Os": 2.0}, "chief_couplings": [{"pair": "Os–Os", "distance_Å": 6.19, "neighbours": 2, "spins": "opposed", "J_meV": -2.1}, {"pair": "Os–Os", "distance_Å": 6.65, "neighbours": 2, "spins": "opposed", "J_meV": -15.3}, {"pair": "Os–Os", "distance_Å": 7.35, "neighbours": 2, "spins": "parallel", "J_meV": -0.42}, {"pair": "Os–Os", "distance_Å": 8.91, "neighbours": 2, "spins": "parallel", "J_meV": 0.35}]}, "ground_state": {"method": "r²SCAN+rVV10", "program": "dft", "energy_above_hull_meV_per_atom": 50, "magnetic_order": "antiferromagnetic"}, "notes_on_the_results": {"notes": ["They are fitted to E = −Σ J e·e over pairs of unit vectors, so a positive J favours parallel spins. There are 4 couplings, out to 8.9 Å, which take in those of longer bonds. The fit misses the energies by 0.11 meV per spin, where those energies span 36 meV per spin.", "All of one atom's couplings add up to: Os +34.8 meV. In such a sum each counts as positive where it favours this order. In the model, parallel spins lie 35 meV per spin above this order, with the structure held.", "In the model this order is stable against every small turn, so no spiral, canting or other order lies lower."]}, "run_times": {"this_property": ["r²SCAN+rVV10 single point, 14 runs (24 atoms, spin-polarised): from 23 s (30 k-points) to 89 s (32 k-points) on 16 vCPUs (Intel Xeon), summing to 11 min.", "UppASD, classical Heisenberg Monte Carlo temperature scan with the model's ground state and spin waves (2 spins and 8 couplings per cell, supercells of some thousands of spins): 14 s on 16 vCPUs (Intel Xeon).", "Together these used 3.0 vCPU-hours."]}}